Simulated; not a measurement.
{"material": "amorphous Al₄₇B₃₁Y₂₂ oxide", "family": "silicate glasses and oxynitrides", "design": {"base": "Al", "second": "B", "second_percent": 31, "third": "Y", "third_percent": 22, "fourth": null, "fourth_percent": 0, "nitrogen": 0}, "nominal_atomic_percent": {"Al": 18.8, "B": 12.4, "O": 60.0, "Y": 8.8}, "method": "One cell of this glass, which learned potentials quenched from the melt and DFT then relaxed. One cell's values scatter about the glass's. Springs kept the hot anions from pairing. So fast a quench leaves more disorder than a real glass has, and the composition may really crystallise or unmix. VASP then calculated the cells in r²SCAN+rVV10 at one k-point, without spin. A cell counts as relaxed if no force is over 0.15 eV/Å. A learned potential proposes how the ions follow a strain or a field, and directions in which it slides are pinned. That can leave one cell's modulus a fifth too high. The moduli are Voigt's averages, an upper bound. Neighbours are counted within 1.32 times the cation's usual distance to its three nearest anions, and their means are over the cations. The mean bond length averages each kind of bond's median. The formation energy is from the elements' crystals and molecules, whose runs had their own cutoff and k-meshes, with no correction. The electrons' responses are plain r²SCAN's. The spectrum is of independent electrons on a finer mesh, with the empty bands raised by HSE06's shift. Tauc's line is fitted where α is 30,000 to 200,000 per cm, and no gap is given where it ends well below the cells' lowest transitions. The index is at 633 nm, from ε∞ in a finite field, with that spectrum's dispersion.", "check_against_measurements": {"summary": "Against measurements on dense films and bulk glasses of oxides and oxynitrides, this method's mean error, and its root-mean-square error in a change, were: density 1% low and 5% (45 cases); Young's modulus 18% low and 21% (29 cases); index 1% high and 3% (34 cases); dielectric constant κ 3% low and 37% (76 cases); Tauc gap 13% low and 23% (31 cases, and 1 with no value). Over amorphous materials of all sorts, they were 1% high and 2% for 50 bond lengths, and 1% high and 13% for 53 coordination numbers. No formation energy or thermal conductivity was compared.", "properties": {"density": {"bar": "met", "least_change_taken_as_resolved": "12%"}, "Young's modulus": {"bar": "missed, with an error in a change of 21% (23% among films), against a bar of 11% and 64% for predicting no change", "least_change_taken_as_resolved": "26%"}, "refractive index": {"bar": "missed, with an error in a change of 4.1% among films, against a bar of 3.5% and 19% for predicting no change", "least_change_taken_as_resolved": "7%"}, "dielectric constant κ": {"bar": "missed, with an error in a change of 37% (45% among films), against a bar of 15% and 90% for predicting no change", "least_change_taken_as_resolved": "57%"}, "Tauc gap": {"bar": "missed, with an error in a change of 23%, against a bar of 9% and 39% for predicting no change", "least_change_taken_as_resolved": "26%"}, "mean bond length": {"bar": "missed, with an error in a change of 2.7% among films, against a bar of 2% and 22% for predicting no change", "least_change_taken_as_resolved": "4%"}, "mean coordination number": {"bar": "missed, with an error in a change of 13% (15% among films), against a bar of 10% and 69% for predicting no change", "least_change_taken_as_resolved": "17%"}}}, "atoms_in_the_cell": {"Al": 19, "B": 12, "O": 60, "Y": 9}, "density_g_per_cm3": 3.323, "youngs_modulus_gpa": 94.44, "mean_coordination": 4.525, "mean_bond_length_angstrom": 1.88, "formation_energy_ev_per_atom": -3.201, "static_dielectric_constant": 8.165, "refractive_index": 1.685, "tauc_gap_ev": 6.287, "bulk_modulus_gpa": 84.405, "shear_modulus_gpa": 35.949, "electronic_dielectric_constant": 2.794, "hse06_gap_between_levels_at_gamma_ev": 5.565, "failures": [], "structure_from_the_learned_potential": {"cubic_cell_side_angstrom": 10.636, "positions_angstrom": {"Al": [[1.274, 1.509, 10.164], [0.944, 2.09, 7.369], [9.392, 10.172, 3.331], [6.559, 2.4, 4.363], [6.818, 3.235, 8.812], [8.059, 7.137, 5.987], [3.447, 7.898, 9.532], [2.911, 10.457, 6.01], [1.872, 4.891, 7.567], [6.937, 4.322, 1.144], [3.221, 7.488, 6.653], [6.279, 0.474, 9.74], [9.076, 6.447, 1.56], [6.177, 8.578, 7.994], [0.732, 7.82, 2.578], [0.9, 8.844, 10.616], [3.659, 8.562, 1.632], [3.716, 2.63, 9.696], [3.466, 0.214, 0.342]], "B": [[6.799, 4.88, 6.64], [3.411, 7.369, 3.993], [0.681, 5.329, 10.019], [7.689, 8.107, 3.485], [10.14, 10.43, 8.683], [4.642, 4.421, 7.796], [10.38, 1.387, 1.71], [6.707, 1.496, 1.687], [9.419, 3.065, 5.41], [3.249, 5.291, 10.551], [5.509, 0.309, 6.433], [3.547, 0.314, 3.302]], "O": [[9.259, 0.024, 4.972], [10.051, 9.63, 9.778], [7.583, 4.253, 7.562], [2.058, 4.193, 3.239], [8.027, 7.039, 0.156], [10.176, 5.497, 0.111], [9.628, 0.266, 1.727], [9.797, 7.142, 5.881], [0.094, 9.06, 3.657], [1.736, 7.98, 9.325], [6.957, 1.364, 3.002], [3.85, 10.359, 2.073], [5.627, 5.182, 1.9], [1.511, 0.875, 6.155], [7.28, 4.354, 10.045], [2.054, 7.29, 3.892], [9.556, 10.033, 7.528], [6.713, 9.441, 9.427], [7.812, 6.904, 2.866], [4.11, 7.094, 5.153], [5.429, 4.961, 6.806], [3.288, 10.129, 4.332], [10.172, 8.076, 1.155], [1.835, 5.111, 0.096], [6.358, 9.936, 6.847], [2.109, 2.456, 8.814], [6.935, 0.494, 0.763], [4.251, 0.404, 6.874], [10.21, 3.819, 4.585], [3.464, 1.669, 3.434], [4.11, 9.114, 0.012], [2.838, 1.955, 0.572], [9.915, 2.444, 6.566], [7.428, 7.346, 7.637], [8.532, 4.634, 1.834], [0.229, 1.893, 2.878], [6.154, 2.68, 1.212], [7.986, 9.237, 2.792], [5.494, 3.734, 4.067], [0.164, 1.016, 8.712], [7.222, 8.09, 4.773], [3.806, 6.498, 10.51], [7.233, 1.563, 8.707], [10.624, 2.17, 0.583], [5.054, 3.281, 8.466], [4.433, 7.912, 7.986], [3.49, 4.982, 8.156], [10.532, 6.206, 2.788], [8.116, 2.759, 5.14], [3.965, 4.139, 0.029], [2.252, 8.936, 6.488], [7.356, 5.54, 5.593], [1.96, 8.319, 1.433], [1.754, 10.481, 10.567], [0.513, 5.132, 8.678], [4.616, 1.021, 9.816], [6.11, 1.279, 5.669], [1.917, 6.31, 6.57], [4.261, 7.542, 2.907], [1.595, 3.581, 6.452]], "Y": [[8.296, 9.231, 0.482], [5.913, 5.96, 3.837], [1.615, 2.453, 4.464], [4.086, 3.496, 2.237], [8.559, 5.894, 9.135], [0.118, 9.184, 5.862], [0.671, 5.739, 4.856], [0.066, 4.072, 2.009], [8.183, 0.891, 6.597]]}}, "structure_relaxed_by_dft": {"cubic_cell_side_angstrom": 10.628, "positions_angstrom": {"Al": [[1.274, 1.517, 10.154], [0.941, 2.097, 7.365], [9.376, 10.181, 3.326], [6.556, 2.396, 4.361], [6.815, 3.223, 8.806], [8.049, 7.129, 5.972], [3.445, 7.895, 9.524], [2.91, 10.453, 6.024], [1.863, 4.898, 7.567], [6.934, 4.312, 1.142], [3.216, 7.484, 6.653], [6.271, 0.461, 9.731], [9.077, 6.431, 1.549], [6.171, 8.56, 7.987], [0.735, 7.818, 2.578], [0.899, 8.842, 10.616], [3.669, 8.557, 1.626], [3.719, 2.629, 9.689], [3.462, 0.22, 0.345]], "B": [[6.79, 4.867, 6.622], [3.405, 7.37, 3.995], [0.681, 5.325, 10.024], [7.682, 8.102, 3.473], [10.138, 10.422, 8.676], [4.632, 4.424, 7.789], [10.374, 1.384, 1.702], [6.706, 1.485, 1.688], [9.407, 3.068, 5.408], [3.26, 5.297, 10.549], [5.507, 0.307, 6.428], [3.555, 0.313, 3.309]], "O": [[9.252, 0.033, 4.969], [10.046, 9.626, 9.777], [7.569, 4.232, 7.546], [2.053, 4.19, 3.238], [8.031, 7.025, 0.144], [10.166, 5.477, 0.131], [9.623, 0.262, 1.711], [9.784, 7.142, 5.851], [0.087, 9.065, 3.642], [1.727, 7.957, 9.329], [6.973, 1.364, 3.002], [3.855, 10.351, 2.074], [5.623, 5.18, 1.889], [1.512, 0.879, 6.154], [7.286, 4.339, 10.038], [2.043, 7.295, 3.898], [9.562, 10.015, 7.516], [6.695, 9.416, 9.426], [7.81, 6.898, 2.849], [4.106, 7.091, 5.156], [5.417, 4.963, 6.794], [3.301, 10.124, 4.348], [10.176, 8.065, 1.151], [1.844, 5.125, 0.098], [6.352, 9.917, 6.84], [2.111, 2.461, 8.805], [6.922, 0.478, 0.763], [4.25, 0.419, 6.882], [10.198, 3.815, 4.569], [3.461, 1.671, 3.432], [4.098, 9.119, 0.004], [2.832, 1.956, 0.571], [9.911, 2.45, 6.567], [7.417, 7.329, 7.621], [8.519, 4.622, 1.846], [0.225, 1.881, 2.881], [6.149, 2.67, 1.21], [7.979, 9.237, 2.783], [5.489, 3.729, 4.062], [0.164, 1.024, 8.704], [7.206, 8.079, 4.761], [3.819, 6.507, 10.511], [7.226, 1.548, 8.703], [10.621, 2.18, 0.581], [5.047, 3.28, 8.461], [4.429, 7.901, 7.981], [3.479, 4.988, 8.16], [10.53, 6.203, 2.785], [8.101, 2.764, 5.149], [3.967, 4.135, 0.029], [2.254, 8.934, 6.496], [7.355, 5.532, 5.578], [1.965, 8.327, 1.44], [1.75, 10.478, 10.554], [0.504, 5.129, 8.679], [4.615, 1.024, 9.815], [6.111, 1.272, 5.657], [1.909, 6.312, 6.567], [4.257, 7.536, 2.903], [1.588, 3.592, 6.447]], "Y": [[8.287, 9.212, 0.48], [5.902, 5.958, 3.827], [1.608, 2.447, 4.464], [4.074, 3.497, 2.24], [8.562, 5.884, 9.115], [0.125, 9.171, 5.846], [0.672, 5.728, 4.857], [0.062, 4.069, 2.023], [8.179, 0.887, 6.597]]}}, "run_times": ["melt and quench on the learned potential PET-MAD-S 1.6 (with VASP's single points, to correct its pressure), 6 runs (100 atoms): 7,462 to 7,726 s each on 4 vCPUs (AMD EPYC).", "r²SCAN+rVV10 relaxation in VASP, 6 runs (100 atoms): 252 to 440 s each on 16 vCPUs (AMD EPYC).", "r²SCAN response to a field in VASP, 4 runs (100 atoms): 1,073 to 1,532 s each on 16 vCPUs (AMD EPYC, Intel Xeon).", "r²SCAN+rVV10 force constants in VASP, 4 runs (100 atoms): 244 to 548 s each on 16 vCPUs (AMD EPYC, Intel Xeon).", "r²SCAN+rVV10 elastic constants in VASP, 5 runs (100 atoms): 565 to 1,120 s each on 16 vCPUs (AMD EPYC, Intel Xeon).", "HSE06 levels in VASP, 4 runs (100 atoms): 105 to 192 s each on 16 vCPUs (AMD EPYC, Intel Xeon).", "r²SCAN optical spectrum in VASP, 4 runs (100 atoms): 488 to 763 s each on 16 vCPUs (AMD EPYC).", "r²SCAN+rVV10 elastic constants in VASP, with no result: 696 s on 16 vCPUs (Intel Xeon)."]}